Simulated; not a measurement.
{"material": "amorphous Si₂Ta₂O₉ on GaN", "family": "amorphous insulators on GaN and silicon carbide", "design": {"channel": "GaN", "host": "Si", "guest": "Ta", "share": 0.5, "nitrogen": 0}, "what": "one cell of amorphous Si₂Ta₂O₉", "formula": "Ta16O72Si16", "method": "Quenched from the melt with the learned potential PET-MAD, which also gave the vibrations, and relaxed with its cell in r²SCAN (our DFT code). The gap with vibrations is from one snapshot, so its difference from the gap at rest is noisy. A gap is at Γ. It passes over one filled level for every 20 anions, and up to as many empty ones that are spread over fewer than ten atoms. The optical permittivity is from r²SCAN in VASP.", "check_against_measurements": {"summary": "Barriers for holes were compared with 18 photoemission values from three groups, mostly of simple oxides on GaN. A change of insulator within one group's values was 0.63 eV off, against 1.03 eV for predicting no change, but among the metal oxides alone it was hardly better than predicting no change. Barriers for electrons failed the same check (1.6 eV off, no better than no change), and oxynitrides, the interface's own dipole and the other properties are unchecked.", "properties": {"barrier for holes": {"bar": "missed, with an error in a change of 0.63 eV, where 0.5 was allowed and predicting no change gives 1.03", "least_change_taken_as_resolved": "0.65 eV"}}, "failed": {"barrier for electrons": "an error in a change of 1.63 eV, against a bar of 0.50 and 1.60 for predicting no change"}}, "known_limit": "Against 12 measured cases on GaN and SiC, ten of this method's conduction edges were within about 0.8 eV, as often high as low. MgO's was about 3 eV too low, and that of an oxide of Al and Ti 1.5 eV too high. So a change in the barrier for electrons between insulators was no better than predicting none.", "caveats": ["By our own rule, a cell is partly crystallised if its cations' strongest Bragg peak is over half a perfect crystal's. Glassy ones have 0.15 to 0.4 of it, and some lie between.", "The hybrid's gaps of these glasses can miss those of real films by about 2 eV either way. Silica's is 9.9 eV against a measured 8.9 (Afanas'ev and Stesmans, 2000), and MgO's barriers on GaN are 2.3 eV for holes and 0.1 for electrons, against a measured 1.2 and 2.8 (Supardan and colleagues, 2019)."], "quench_ps": 13.8, "partly_crystallised": false, "density_g_cm3": 4.736, "optical_permittivity_zz": 3.028, "gap_ev": {"r2scan": 4.08, "hse06": 5.198, "dielectric_dependent_pbe0": 6.752, "dielectric_dependent_pbe0_with_vibrations": 6.386}, "cations": {"Si": {"anions_around": 4.062, "median_bond_angstrom": 1.62}, "Ta": {"anions_around": 5.438, "median_bond_angstrom": 1.939}}, "largest_force_left_ev_angstrom": 0.018, "structure_from_learned_potential": {"lattice_angstrom": [[11.59, 0.0, 0.0], [0.0, 11.59, 0.0], [0.0, 0.0, 11.59]], "sites_fractional": [["O", 0.3712, 0.0682, 0.3828], ["Si", 0.4243, 0.4057, 0.1785], ["Ta", 0.4829, 0.063, 0.2534], ["O", 0.9763, 0.4734, 0.2153], ["Si", 0.4645, 0.6699, 0.8707], ["O", 0.2402, 0.6388, 0.9948], ["O", 0.8052, 0.17, 0.7984], ["Si", 0.5088, 0.4167, 0.9136], ["O", 0.1145, 0.4089, 0.6147], ["O", 0.6447, 0.4151, 0.8782], ["Ta", 0.0653, 0.2931, 0.5041], ["O", 0.3254, 0.183, 0.676], ["O", 0.6378, 0.7285, 0.179], ["O", 0.2957, 0.353, 0.1874], ["O", 0.1673, 0.0141, 0.5585], ["Ta", 0.7408, 0.1733, 0.1206], ["O", 0.1845, 0.1628, 0.9516], ["O", 0.353, 0.0867, 0.1407], ["Ta", 0.7259, 0.4191, 0.5654], ["O", 0.9029, 0.4024, 0.4799], ["O", 0.1019, 0.3945, 0.3687], ["Si", 0.8303, 0.0578, 0.8848], ["O", 0.1844, 0.5073, 0.8129], ["O", 0.7222, 0.9423, 0.1875], ["O", 0.2117, 0.2246, 0.4901], ["O", 0.9069, 0.1426, 0.1369], ["O", 0.1922, 0.5567, 0.2268], ["O", 0.4418, 0.5325, 0.8695], ["O", 0.953, 0.2969, 0.9304], ["O", 0.8295, 0.7183, 0.8763], ["Ta", 0.7044, 0.8115, 0.8306], ["Ta", 0.0335, 0.1844, 0.011], ["Ta", 0.4128, 0.9125, 0.7669], ["O", 0.6579, 0.4145, 0.4166], ["O", 0.1781, 0.8061, 0.4935], ["O", 0.7407, 0.0742, 0.9877], ["O", 0.762, 0.8574, 0.4032], ["Ta", 0.7992, 0.9103, 0.5569], ["O", 0.595, 0.6865, 0.8309], ["Si", 0.815, 0.8843, 0.2776], ["O", 0.5955, 0.1048, 0.3697], ["O", 0.0862, 0.2453, 0.1682], ["O", 0.4386, 0.7282, 0.9969], ["O", 0.7472, 0.805, 0.6638], ["O", 0.903, 0.9896, 0.2936], ["Ta", 0.4384, 0.3045, 0.6771], ["Si", 0.311, 0.7426, 0.055], ["O", 0.0294, 0.6261, 0.9351], ["O", 0.9641, 0.0635, 0.9249], ["Ta", 0.2571, 0.0316, 0.0281], ["Si", 0.6249, 0.859, 0.1253], ["O", 0.1312, 0.4416, 0.0273], ["Ta", 0.7658, 0.6288, 0.1982], ["Ta", 0.028, 0.0852, 0.262], ["O", 0.6473, 0.8531, 0.9894], ["Si", 0.1469, 0.551, 0.9404], ["O", 0.5141, 0.3354, 0.2595], ["O", 0.7269, 0.2058, 0.5519], ["Ta", 0.7985, 0.3508, 0.867], ["O", 0.0648, 0.6211, 0.4383], ["O", 0.4759, 0.401, 0.0477], ["O", 0.8528, 0.0459, 0.6285], ["O", 0.3468, 0.0051, 0.8829], ["O", 0.1152, 0.9758, 0.3498], ["Ta", 0.3082, 0.0947, 0.5359], ["Si", 0.3103, 0.6168, 0.2674], ["O", 0.5795, 0.1386, 0.1462], ["O", 0.8653, 0.495, 0.8591], ["Si", 0.8357, 0.185, 0.6508], ["O", 0.9663, 0.8896, 0.5152], ["O", 0.5089, 0.9151, 0.1899], ["Ta", 0.1347, 0.4061, 0.1902], ["Si", 0.6468, 0.3779, 0.2847], ["O", 0.4184, 0.5363, 0.2305], ["Si", 0.2093, 0.4893, 0.6763], ["Si", 0.0977, 0.9197, 0.48], ["Si", 0.8922, 0.6105, 0.9326], ["O", 0.0062, 0.1872, 0.3815], ["O", 0.3841, 0.7513, 0.7841], ["O", 0.7415, 0.5619, 0.6023], ["O", 0.3807, 0.9615, 0.6195], ["Si", 0.618, 0.1209, 0.5084], ["O", 0.3347, 0.4261, 0.6549], ["O", 0.6523, 0.9942, 0.5523], ["Ta", 0.9648, 0.5106, 0.374], ["O", 0.4979, 0.1767, 0.5606], ["O", 0.1117, 0.0364, 0.1144], ["O", 0.2976, 0.6386, 0.4042], ["O", 0.3217, 0.7344, 0.1936], ["Si", 0.1883, 0.6691, 0.4873], ["O", 0.7359, 0.2755, 0.2535], ["O", 0.8072, 0.9391, 0.826], ["O", 0.8265, 0.5914, 0.348], ["O", 0.4564, 0.3085, 0.838], ["O", 0.5766, 0.3801, 0.6366], ["O", 0.9677, 0.2215, 0.6137], ["O", 0.2532, 0.8669, 0.0316], ["O", 0.8346, 0.5916, 0.0582], ["O", 0.2125, 0.6138, 0.6129], ["O", 0.8619, 0.7692, 0.2163], ["O", 0.807, 0.3365, 0.697], ["O", 0.7501, 0.2956, 0.0204], ["O", 0.6744, 0.4911, 0.2062], ["O", 0.5669, 0.9186, 0.7813]]}, "structure_after_r2scan": {"lattice_angstrom": [[11.457, 0.267, 0.32], [0.267, 12.024, -0.215], [0.32, -0.215, 11.464]], "sites_fractional": [["O", 0.3732, 0.0657, 0.3863], ["Si", 0.4187, 0.4217, 0.1748], ["Ta", 0.491, 0.0501, 0.258], ["O", 0.9581, 0.5057, 0.23], ["Si", 0.4704, 0.673, 0.8643], ["O", 0.2313, 0.6517, 0.9817], ["O", 0.8069, 0.1659, 0.7987], ["Si", 0.5024, 0.4208, 0.9049], ["O", 0.1077, 0.4135, 0.609], ["O", 0.6415, 0.4013, 0.8749], ["Ta", 0.063, 0.2975, 0.4974], ["O", 0.3134, 0.1856, 0.6804], ["O", 0.6654, 0.7183, 0.1801], ["O", 0.2893, 0.3705, 0.1893], ["O", 0.164, 0.0143, 0.5646], ["Ta", 0.7406, 0.1786, 0.1258], ["O", 0.1878, 0.15, 0.9524], ["O", 0.3638, 0.0692, 0.1405], ["Ta", 0.721, 0.4161, 0.571], ["O", 0.8945, 0.4083, 0.4897], ["O", 0.0886, 0.4004, 0.3629], ["Si", 0.8325, 0.0552, 0.8824], ["O", 0.2051, 0.4962, 0.8062], ["O", 0.739, 0.9206, 0.1871], ["O", 0.2072, 0.2205, 0.4895], ["O", 0.9066, 0.1397, 0.1459], ["O", 0.1742, 0.5707, 0.2282], ["O", 0.4511, 0.5404, 0.8625], ["O", 0.9571, 0.2877, 0.9217], ["O", 0.8334, 0.7063, 0.861], ["Ta", 0.7123, 0.8085, 0.8296], ["Ta", 0.0316, 0.183, 0.011], ["Ta", 0.4202, 0.9046, 0.7584], ["O", 0.6508, 0.4264, 0.4245], ["O", 0.1798, 0.8054, 0.512], ["O", 0.7413, 0.0763, 0.9931], ["O", 0.7604, 0.8542, 0.4113], ["Ta", 0.801, 0.9111, 0.5611], ["O", 0.6039, 0.6905, 0.8278], ["Si", 0.8233, 0.8719, 0.2847], ["O", 0.6052, 0.0862, 0.3716], ["O", 0.0697, 0.2821, 0.14], ["O", 0.4327, 0.7306, 0.9933], ["O", 0.7585, 0.8013, 0.6599], ["O", 0.8962, 0.9826, 0.3074], ["Ta", 0.4306, 0.3011, 0.6718], ["Si", 0.2987, 0.7484, 0.0483], ["O", 0.0318, 0.6187, 0.8982], ["O", 0.9649, 0.0627, 0.9235], ["Ta", 0.2654, 0.0279, 0.0285], ["Si", 0.6417, 0.8425, 0.1313], ["O", 0.1315, 0.4637, 0.0244], ["Ta", 0.7965, 0.6192, 0.208], ["Ta", 0.0218, 0.0683, 0.2714], ["O", 0.6543, 0.8457, 0.9924], ["Si", 0.1525, 0.5564, 0.9279], ["O", 0.5129, 0.366, 0.2574], ["O", 0.7272, 0.1986, 0.5466], ["Ta", 0.8004, 0.3426, 0.8671], ["O", 0.0569, 0.6287, 0.4584], ["O", 0.469, 0.4073, 0.0409], ["O", 0.8583, 0.0469, 0.6228], ["O", 0.3579, 0.9978, 0.882], ["O", 0.1149, 0.9667, 0.3563], ["Ta", 0.3036, 0.0926, 0.5446], ["Si", 0.2922, 0.6285, 0.2595], ["O", 0.5793, 0.1389, 0.159], ["O", 0.8616, 0.4828, 0.8581], ["Si", 0.8343, 0.1811, 0.6457], ["O", 0.9691, 0.8844, 0.5178], ["O", 0.5221, 0.903, 0.1989], ["Ta", 0.1273, 0.4224, 0.1847], ["Si", 0.6463, 0.3939, 0.2886], ["O", 0.4059, 0.5527, 0.2123], ["Si", 0.2092, 0.4848, 0.6648], ["Si", 0.1015, 0.9172, 0.4889], ["Si", 0.895, 0.6011, 0.9168], ["O", 0.0134, 0.1912, 0.3685], ["O", 0.3921, 0.7508, 0.7766], ["O", 0.723, 0.549, 0.6298], ["O", 0.3846, 0.9646, 0.6172], ["Si", 0.6214, 0.1154, 0.5099], ["O", 0.3327, 0.4166, 0.6242], ["O", 0.6523, 0.9984, 0.5669], ["Ta", 0.9554, 0.5245, 0.3972], ["O", 0.4947, 0.1737, 0.5589], ["O", 0.1163, 0.0509, 0.1271], ["O", 0.2891, 0.6438, 0.3996], ["O", 0.2966, 0.7425, 0.189], ["Si", 0.1829, 0.6719, 0.4968], ["O", 0.7278, 0.2819, 0.2589], ["O", 0.8094, 0.9374, 0.8248], ["O", 0.8163, 0.6044, 0.3786], ["O", 0.4375, 0.3222, 0.834], ["O", 0.5719, 0.367, 0.6402], ["O", 0.9669, 0.2193, 0.6006], ["O", 0.2433, 0.8719, 0.0262], ["O", 0.8532, 0.5965, 0.0519], ["O", 0.2113, 0.6091, 0.6149], ["O", 0.8861, 0.7571, 0.2329], ["O", 0.8008, 0.3246, 0.6953], ["O", 0.7489, 0.2931, 0.0238], ["O", 0.6964, 0.4951, 0.2135], ["O", 0.5732, 0.9092, 0.7781]]}, "run_times": ["r²SCAN and HSE06 on the channel's crystal in our DFT code (4 atoms): 11 s on 16 vCPUs (Intel Xeon).", "melt, quench and vibrations of the glass with PET-MAD, 6 runs (104 atoms): 1,718 to 2,191 s each on 4 vCPUs (AMD EPYC).", "r²SCAN relaxation of the glass in our DFT code, 6 runs (104 atoms): 182 to 539 s each on 16 vCPUs (AMD EPYC, Intel Xeon).", "levels of the glass in our DFT code, once with HSE06 and twice with dielectric-dependent PBE0, 6 runs (104 atoms): 229 to 577 s each on 16 vCPUs (AMD EPYC, Intel Xeon).", "melt and quench of the insulator on the channel with PET-MAD, 10 runs (294 atoms): 767 to 2,152 s each on 16 vCPUs (AMD EPYC, Intel Xeon).", "r²SCAN relaxation of the stack in our DFT code, 10 runs (384 atoms): 377 to 738 s each on 16 vCPUs (AMD EPYC, Intel Xeon)."]}